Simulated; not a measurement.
{"formula": "RbHg2InI4", "space_group": "P1", "property": "relaxed structure and formation energy", "method": {"name": "r²SCAN+rVV10", "program": "our DFT code"}, "notes": ["The values with spin–orbit coupling rest on a further run, with no atom moved. All the others leave it out. In our tests on six compounds, our DFT code and VASP differed by 0.01 eV per atom on average in the coupling's effect on the formation energy.", "The hull is built from a list of measured and predicted phases of these elements, in the same method. Most of those were relaxed by a learned potential and then loosely by DFT, which in a few left the potential's cell as it was.", "A label such as Hg1 counts that element's sites, in the structure's order.", "The formation energy is relative to bcc Rb, solid Hg, fcc In and solid I₂.", "Our list of phases has no other structure of this formula, so none was compared.", "The gap of a halide in r²SCAN+rVV10 is typically 25 to 35% too narrow, by our tests."], "values": {"formation_energy_eV_per_atom": -0.668, "energy_above_hull_meV_per_atom": 95, "cohesive_energy_eV_per_atom": 2.02, "band_gap_eV": 2.31, "gap_is_direct": false, "least_direct_gap_eV": 2.34, "density_g_per_cm3": 5.5, "volume_Å3_per_atom": 41.87, "magnetic_order": "none", "formation_energy_with_spin_orbit_eV_per_atom": -0.64, "band_gap_with_spin_orbit_eV": 2.25, "least_direct_gap_with_spin_orbit_eV": 2.29, "dimensions_of_bonding": 3, "is_polar": true, "nearest_neighbours_Å": {"In–I": 2.71, "Hg–Hg": 3.23, "Rb–I": 3.67}, "neighbours": {"Rb": "6 I at 3.67 to 3.97 Å and 3 Hg (1 at 3.67, 1 at 3.86 and 1 at 4.04 Å)", "Hg1": "1 Hg at 3.23 Å and 2 Rb at 3.86 and 4.04 Å", "Hg2": "1 Hg at 3.23 Å and 1 Rb at 3.67 Å", "In": "4 I at 2.71 to 2.76 Å [InI₄ tetrahedron, angles 106 to 117°]", "I1 and I3": "1 In at 2.75 to 2.76 Å and 2 Rb at 3.71 to 3.97 Å", "I2 and I4": "1 In at 2.71 to 2.73 Å and 1 Rb at 3.67 to 3.68 Å"}, "lowest_mixture_of_other_formulas": [{"formula": "RbInI4", "space_group": "R3c", "share_of_atoms": 0.75, "formation_energy_eV_per_atom": -1.017, "structure_is_from": "the Materials Project"}, {"formula": "Hg", "share_of_atoms": 0.25}], "energy_above_that_mixture_meV_per_atom": 95}, "structure": {"cell": {"a": 7.378, "b": 7.074, "c": 7.233, "alpha": 86.72, "beta": 78, "gamma": 65.17}, "sites": [["Rb", "1a", 0, 0, 0], ["Hg", "1a", 0.1717, 0.452, 0.7821], ["Hg", "1a", 0.652, 0.3456, 0.707], ["In", "1a", 0.5306, 0.7199, 0.2592], ["I", "1a", 0.1766, 1.0041, 0.475], ["I", "1a", 0.49, 0.3541, 0.2478], ["I", "1a", 0.5527, 0.874, 0.8999], ["I", "1a", 0.8827, 0.6583, 0.3629]], "relaxed_in": "r²SCAN+rVV10", "before_relaxation": {"source": "a calculated one from the Alexandria database", "space_group": "P1", "cell": {"a": 7.55, "b": 7.634, "c": 7.73, "alpha": 87.19, "beta": 74.76, "gamma": 67.23}, "sites": [["Rb", "1a", 0, 0, 0], ["Hg", "1a", 0.1729, 0.4174, 0.7718], ["Hg", "1a", 0.6759, 0.3264, 0.7003], ["In", "1a", 0.5354, 0.7102, 0.2487], ["I", "1a", 0.1896, 0.9749, 0.4681], ["I", "1a", 0.5002, 0.3636, 0.2452], ["I", "1a", 0.5612, 0.8542, 0.909], ["I", "1a", 0.8759, 0.6694, 0.3398]]}}, "notes_on_the_results": {"notes": ["DFT reaches this structure both by itself and after a learned potential has taken the relaxation's first steps. No distortion of lower symmetry was looked for, except any that an order of spins or orbitals brings, so the crystal may be unstable against one.", "No moments survive from a start with parallel spins.", "The band gap is indirect, from the zone-boundary point k = (0, 0, 0.5) to a point near k = (0.65, 0.36, 0.33). The least direct gap lies at the zone-boundary point k = (0, 0, 0.5). Here k is in the reciprocal axes of the conventional cell."], "on_the_method": {"known_error": "On compounds with a large volume per atom in our tests, it missed measured formation enthalpies by 0.06 eV per atom and volumes by 1.7% on average. Its competing phases and elements may have used any of our builds. Put on one zero, their energies agreed within 0.13 meV per atom in nine of ten, but about one magnetic run in fifty ended in another state."}}, "run_times": {"relaxation_and_ground_state": ["The learned potential PET-MAD, first guess at the structure, which DFT may not use (8 atoms): 9 s on 4 vCPUs (AMD EPYC).", "Our DFT code, r²SCAN+rVV10 single point, 3 runs (8 atoms, 3×3×3 k-mesh): from 14 s to 45 s (spin-polarised) on 4 vCPUs (Intel Xeon), summing to 1.7 min.", "Our DFT code, r²SCAN+rVV10 relaxation, 5 runs (8 atoms): from 7 s (3×3×3 k-mesh, 2 steps) to 49 s (140 k-points, 6 steps) on 16 vCPUs (Intel Xeon), summing to 2.0 min.", "Our DFT code, r²SCAN+rVV10 single point with band energies, 2 runs (8 atoms, 36 k-points): 15 s (bands at 69 k-points) and 27 s (bands at 125 k-points) on 16 vCPUs (Intel Xeon).", "Our DFT code, r²SCAN+rVV10 single point with band energies (8 atoms, 36 k-points, bands at 30 k-points): 39 s on 4 vCPUs (Intel Xeon).", "Our DFT code, r²SCAN+rVV10+SOC single point with band energies (8 atoms, 3×3×3 k-mesh, bands at 14 k-points): 26 s on 16 vCPUs (Intel Xeon).", "Together these used 60 vCPU-minutes."]}}